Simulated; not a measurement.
{"formula": "C19H15NO2", "space_group": "P-1", "property": "electric field gradients and quadrupole couplings", "method": {"name": "r²SCAN+rVV10", "program": "dft", "known_error": "In our tests on 74 crystals, 83 quadrupole couplings of various elements lay typically 10% from the measured ones, and within 25% four times in five, though small ones can be far off."}, "notes": ["The gradients are for atoms at rest. Vzz is the tensor's principal value of largest size. A coupling is the size of eQVzz/h, for the isotope's tabulated quadrupole moment Q (Stone, IAEA, INDC(NDS)-0833, 2021). A site's number counts its element's sites in the structure's order.", "Our tests had no ²H, and no ¹⁴N in a molecule. Where water or a CH₃, NH₃ or NH₄ group turns, a measured coupling is an average, and can be far smaller.", "The remaining notes are on the crystal's structure and ground state.", "In a crystal of molecules, the gap in r²SCAN+rVV10 was typically 35 to 45% narrower than by G₀W₀ in our tests."], "caution": "Some of these results are doubtful; see the notes after them.", "structure": {"cell": {"a": 8.922, "b": 9.222, "c": 9.431, "alpha": 85.24, "beta": 80.4, "gamma": 63.84}, "sites": [["C", "2i", 0.0348, 0.3882, 0.2225], ["C", "2i", 0.0734, 0.9057, 0.6788], ["C", "2i", 0.0823, 0.456, 0.3241], ["C", "2i", 0.1404, 0.8336, 0.8139], ["C", "2i", 0.1619, 0.273, 0.1283], ["C", "2i", 0.1767, 0.9271, 0.9007], ["C", "2i", 0.1784, 0.672, 0.8556], ["C", "2i", 0.2513, 0.4069, 0.3333], ["C", "2i", 0.2542, 0.8628, 0.0213], ["C", "2i", 0.2541, 0.2791, 0.7347], ["C", "2i", 0.2595, 0.6078, 0.9757], ["C", "2i", 0.269, 0.4245, 0.7284], ["C", "2i", 0.2982, 0.7012, 0.0574], ["C", "2i", 0.3307, 0.2241, 0.139], ["C", "2i", 0.3772, 0.2902, 0.2415], ["C", "2i", 0.3899, 0.1389, 0.6803], ["C", "2i", 0.4224, 0.4251, 0.6663], ["C", "2i", 0.4417, 0.7163, 0.3862], ["C", "2i", 0.4566, 0.8607, 0.3795], ["H", "2i", -0.0133, 0.5463, 0.3968], ["H", "2i", 0.0006, 0.9001, 0.4345], ["H", "2i", 0.1281, 0.2222, 0.0463], ["H", "2i", 0.1423, 0.0522, 0.8706], ["H", "2i", 0.1355, 0.2771, 0.7813], ["H", "2i", 0.2795, 0.9374, 0.088], ["H", "2i", 0.2883, 0.4835, 1.0063], ["H", "2i", 0.2841, 0.4593, 0.4152], ["H", "2i", 0.3592, 0.6486, 0.1513], ["H", "2i", 0.3237, 0.7129, 0.4332], ["H", "2i", 0.3763, 0.0274, 0.6858], ["H", "2i", 0.3508, 0.972, 0.4194], ["H", "2i", 0.4268, 0.1353, 0.0643], ["H", "2i", 0.4346, 0.5374, 0.6595], ["H", "2i", 0.5092, 0.2525, 0.2487], ["O", "2i", 0.0356, 0.0611, 0.663], ["O", "2i", 0.0592, 0.8277, 0.586], ["N", "2i", 0.1353, 0.5695, 0.7839]], "relaxed_in": "r²SCAN+rVV10", "starting_structure": "a measured one from the Crystallography Open Database"}, "values": {"sites": {"C1": {"Vzz_1e21_V_per_m2": -3.02, "asymmetry": 0.16}, "C2": {"Vzz_1e21_V_per_m2": 3.5, "asymmetry": 0.85}, "C3": {"Vzz_1e21_V_per_m2": 2.28, "asymmetry": 0.27}, "C4": {"Vzz_1e21_V_per_m2": 1.49, "asymmetry": 0.91}, "C5": {"Vzz_1e21_V_per_m2": 1.95, "asymmetry": 0.34}, "C6": {"Vzz_1e21_V_per_m2": 3.29, "asymmetry": 0.23}, "C7": {"Vzz_1e21_V_per_m2": -2.77, "asymmetry": 0.2}, "C8": {"Vzz_1e21_V_per_m2": 3.11, "asymmetry": 0.12}, "C9": {"Vzz_1e21_V_per_m2": 2.81, "asymmetry": 0.11}, "C10": {"Vzz_1e21_V_per_m2": 2.38, "asymmetry": 0.24}, "C11": {"Vzz_1e21_V_per_m2": 3.03, "asymmetry": 0.2}, "C12": {"Vzz_1e21_V_per_m2": -2.93, "asymmetry": 0.05}, "C13": {"Vzz_1e21_V_per_m2": 3.74, "asymmetry": 0.0}, "C14": {"Vzz_1e21_V_per_m2": 2.94, "asymmetry": 0.17}, "C15": {"Vzz_1e21_V_per_m2": 2.39, "asymmetry": 0.18}, "C16": {"Vzz_1e21_V_per_m2": 3.1, "asymmetry": 0.09}, "C17": {"Vzz_1e21_V_per_m2": 2.29, "asymmetry": 0.28}, "C18": {"Vzz_1e21_V_per_m2": 3.06, "asymmetry": 0.09}, "C19": {"Vzz_1e21_V_per_m2": 2.68, "asymmetry": 0.13}, "H1": {"Vzz_1e21_V_per_m2": 2.89, "asymmetry": 0.07, "isotope": "2H", "quadrupole_coupling_size_MHz": 0.199, "highest_NQR_line_MHz": 0.153}, "H2": {"Vzz_1e21_V_per_m2": 2.35, "asymmetry": 0.15, "isotope": "2H", "quadrupole_coupling_size_MHz": 0.163, "highest_NQR_line_MHz": 0.128}, "H3": {"Vzz_1e21_V_per_m2": 2.94, "asymmetry": 0.08, "isotope": "2H", "quadrupole_coupling_size_MHz": 0.203, "highest_NQR_line_MHz": 0.156}, "H4": {"Vzz_1e21_V_per_m2": 2.91, "asymmetry": 0.05, "isotope": "2H", "quadrupole_coupling_size_MHz": 0.201, "highest_NQR_line_MHz": 0.154}, "H5": {"Vzz_1e21_V_per_m2": 2.88, "asymmetry": 0.07, "isotope": "2H", "quadrupole_coupling_size_MHz": 0.199, "highest_NQR_line_MHz": 0.153}, "H6": {"Vzz_1e21_V_per_m2": 2.85, "asymmetry": 0.06, "isotope": "2H", "quadrupole_coupling_size_MHz": 0.197, "highest_NQR_line_MHz": 0.151}, "H7": {"Vzz_1e21_V_per_m2": 2.82, "asymmetry": 0.06, "isotope": "2H", "quadrupole_coupling_size_MHz": 0.195, "highest_NQR_line_MHz": 0.149}, "H8": {"Vzz_1e21_V_per_m2": 2.86, "asymmetry": 0.06, "isotope": "2H", "quadrupole_coupling_size_MHz": 0.197, "highest_NQR_line_MHz": 0.151}, "H9": {"Vzz_1e21_V_per_m2": 2.86, "asymmetry": 0.04, "isotope": "2H", "quadrupole_coupling_size_MHz": 0.197, "highest_NQR_line_MHz": 0.15}, "H10": {"Vzz_1e21_V_per_m2": 2.83, "asymmetry": 0.06, "isotope": "2H", "quadrupole_coupling_size_MHz": 0.195, "highest_NQR_line_MHz": 0.15}, "H11": {"Vzz_1e21_V_per_m2": 2.9, "asymmetry": 0.06, "isotope": "2H", "quadrupole_coupling_size_MHz": 0.201, "highest_NQR_line_MHz": 0.153}, "H12": {"Vzz_1e21_V_per_m2": 2.88, "asymmetry": 0.07, "isotope": "2H", "quadrupole_coupling_size_MHz": 0.199, "highest_NQR_line_MHz": 0.152}, "H13": {"Vzz_1e21_V_per_m2": 2.9, "asymmetry": 0.06, "isotope": "2H", "quadrupole_coupling_size_MHz": 0.201, "highest_NQR_line_MHz": 0.154}, "H14": {"Vzz_1e21_V_per_m2": 2.89, "asymmetry": 0.08, "isotope": "2H", "quadrupole_coupling_size_MHz": 0.2, "highest_NQR_line_MHz": 0.154}, "H15": {"Vzz_1e21_V_per_m2": 2.92, "asymmetry": 0.07, "isotope": "2H", "quadrupole_coupling_size_MHz": 0.202, "highest_NQR_line_MHz": 0.155}, "O1": {"Vzz_1e21_V_per_m2": 12.7, "asymmetry": 0.18, "isotope": "17O", "quadrupole_coupling_size_MHz": 7.86, "highest_NQR_line_MHz": 2.34}, "O2": {"Vzz_1e21_V_per_m2": -13.5, "asymmetry": 0.37, "isotope": "17O", "quadrupole_coupling_size_MHz": 8.33, "highest_NQR_line_MHz": 2.44}, "N": {"Vzz_1e21_V_per_m2": -11.4, "asymmetry": 0.03, "Vzz_axis": "at 89° to its shortest bond (to C)", "isotope": "14N", "quadrupole_coupling_size_MHz": 5.64, "highest_NQR_line_MHz": 4.27}}}, "ground_state": {"method": "r²SCAN+rVV10", "program": "dft", "energy_above_hull_meV_per_atom": 185, "magnetic_order": "none"}, "notes_on_the_results": {"notes": ["By Löwdin's projections, N's p orbital along the axis of Vzz holds 1.64 electrons, and the two across it 1.16 each on average. These counts move charge from anions to cations, so they compare only between sites with like neighbours, and to about 0.03 electron. In our tests such counts followed large changes of a gradient, but not always those of about 10%.", "Where the asymmetry is near 1, Vzz's sign and axis say little.", "The remaining notes are on the crystal's structure and ground state.", "Its volume ends 8% smaller than in the measured structure from which it began. The calculation leaves out thermal and zero-point expansion."]}, "run_times": {"this_property": ["r²SCAN+rVV10 single point with electric field gradients (74 atoms, 64 k-points): 20 s on 16 vCPUs (AMD EPYC).", "r²SCAN+rVV10 single point (74 atoms, 64 k-points): 35 s on 16 vCPUs (AMD EPYC).", "Together these used 15 vCPU-minutes."]}}